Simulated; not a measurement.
{"material": "amorphous SiO₂/largely crystalline HfO₂ with an oxide layer of 50% Cs and 50% Tl", "family": "dipole layers between amorphous silica and largely crystalline hafnia", "design": {"dopant": "Tl", "codopant": "Cs", "share": 50}, "added_cations_1e14_per_cm2": {"Cs": 3.63, "Tl": 3.63}, "method": "Learned potentials made this structure. NEP89 quenched the two films, and PET-MAD relaxed them, and then, with every mass set to 25 u, melted the middle of the stack at 5000 K, held it at 3200 K for 4.5 ps, cooled it to 1400 K in 9 ps and then to 100 K, and relaxed it. r²SCAN at 500 eV (PAW, Γ point, dipole correction) then relaxed it for up to 12 steps, towards 0.12 eV/Å. Atoms tagged 0 stayed where the potentials put them, and those tagged 2 moved as one body. The undoped stacks' and crystalline oxides' values were calculated beforehand in the DFT code, with the same PAW files. A threshold shift is the vacuum step of a blank, which is the same stack with a layer of HfO₂, less this stack's.", "check_against_measurements": "This method missed its check: for six elements, differences between mean shifts were 0.32 V off, where 0.25 was allowed and predicting no change gives 0.44. That supports a large change's direction, and not its size. The other quantities are unchecked. No measured shift was compared for Cs. No measured shift was compared for Tl.", "limits": "There is no silicon channel, gate metal or fixed charge, and the layer was put at the interface by hand. The potentials have no explicit long-range electrostatics. PET-MAD's energies favour large dipoles more than r²SCAN's do, so it probably exaggerates differences between layers. The slab's free faces can set its gap. The melt's height is fixed by an assumed volume for each oxide, which the added thickness mostly repeats.", "note": "This is one small glass. Its step scatters from glass to glass by 0.6 to 1.2 V, depending on the layer, so only the mean of many is a prediction. A state's shares are as the DFT code divides it among the atoms, and another division would give other shares.", "zero_of_the_shifts": "The blank only adds HfO₂ to HfO₂, which should shift nothing, yet its vacuum step lies 0.26 ± 0.05 V from that of the stack with no layer, for an unknown cause. So the zero of these shifts is unsure by about that much, and those from the blank were mostly more negative than the measured ones.", "threshold_shift_of_all_cells_V": {"mean": -1.722, "standard_error": 0.103, "cells": 122, "mean_from_the_stack_with_no_layer": -1.457}, "r2SCAN": {"vacuum_step_hafnia_less_silica_eV": -0.389, "slab_gap_eV": 3.173, "highest_filled_state_shares": {"O": 0.88, "Si": 0.0, "Hf": 0.04, "Tl": 0.07, "Cs": 0.01}, "lowest_empty_state_shares": {"O": 0.3, "Si": 0.01, "Hf": 0.16, "Tl": 0.47, "Cs": 0.06}, "threshold_shift_V": -0.495, "largest_force_left_eV_per_angstrom": 0.086, "dopants": {"Cs": {"effective_coordination_number": 5.01, "oxygen_bond_angstrom": 3.116, "share_of_its_oxygens_on_Si": 0.35, "share_of_its_oxygens_on_Hf": 0.82}, "Tl": {"effective_coordination_number": 3.18, "oxygen_bond_angstrom": 2.514, "share_of_its_oxygens_on_Si": 0.64, "share_of_its_oxygens_on_Hf": 0.45}}, "Si_O_Si_bridges": 44, "oxygens_on_one_Si": 7, "O_O_bonds": 0}, "structure_from_the_learned_potentials": {"cell_angstrom": [10.5, 10.5, 30.0], "elements": "O Si O O O O Si O O O Si O O Si O O Si Si Si O O Si O O O Si Si O Si O O O Si O O Si Si O O Si O Si O Si O O O O Si Si O O Si O O Si O O Si O O O O O O O Si O O O Si O O O Hf O O O O O Hf O O Hf O O Hf O O O Hf O O O Hf O O O Hf O Hf O O O O O O O O O O O Hf O O Hf Hf Hf O O Hf O O Hf Hf Hf Hf Hf Hf Hf O O O Hf Hf Hf O O O O O O Hf O Tl O O O Cs Tl Cs Tl O Cs Tl Cs", "tags": "010010001011001101110100101100110100100110001000000100100001011101101111112212221112112212212112212111222112122222112122222121222111111121111212111111111111", "positions_angstrom": [[7.891, 5.193, 6.493], [9.395, 1.783, 10.5], [6.822, 0.282, 8.222], [1.609, 0.13, 8.173], [1.828, 1.678, 10.46], [0.536, 1.276, 6.052], [8.693, 3.921, 7.157], [8.406, 7.182, 8.194], [3.407, 9.017, 11.986], [0.491, 7.145, 8.086], [8.961, 4.639, 10.306], [7.848, 1.735, 10.033], [2.058, 3.404, 5.543], [9.74, 7.282, 9.133], [9.783, 6.095, 10.243], [6.932, 8.816, 10.143], [4.563, 2.6, 8.431], [1.666, 5.316, 16.055], [2.886, 5.045, 13.122], [7.587, 4.843, 11.069], [5.439, 8.671, 7.926], [9.883, 9.381, 11.317], [3.94, 5.146, 5.404], [1.858, 6.798, 5.813], [2.114, 4.964, 9.606], [4.308, 0.776, 6.103], [2.247, 7.924, 11.588], [0.788, 8.7, 11.864], [6.03, 9.64, 9.076], [7.02, 7.79, 6.02], [5.899, 9.883, 12.323], [3.848, 1.176, 12.023], [7.302, 1.797, 8.489], [9.786, 8.76, 9.814], [4.41, 7.724, 5.658], [0.564, 7.515, 6.49], [6.957, 8.691, 11.794], [9.622, 7.086, 5.862], [4.414, 2.258, 5.354], [3.097, 2.413, 11.194], [9.835, 0.53, 11.483], [1.221, 1.483, 8.975], [6.127, 2.892, 8.529], [3.434, 6.524, 6.14], [2.302, 6.524, 12.433], [3.928, 3.719, 7.477], [5.436, 10.142, 5.745], [4.317, 1.161, 7.694], [8.194, 6.815, 6.614], [3.628, 3.622, 5.888], [8.135, 2.38, 7.205], [2.834, 4.721, 16.971], [0.884, 2.815, 6.472], [3.536, 6.479, 7.75], [10.126, 1.416, 9.118], [1.424, 10.497, 6.551], [8.848, 4.271, 8.718], [2.868, 0.084, 5.815], [5.616, 8.594, 6.309], [9.72, 3.303, 11.009], [0.703, 9.109, 6.232], [6.447, 7.306, 12.341], [4.411, 5.24, 13.459], [4.8, 10.233, 9.989], [10.112, 3.799, 6.384], [4.07, 2.786, 9.959], [2.572, 6.3, 9.056], [1.507, 2.741, 7.988], [2.489, 7.631, 9.988], [8.556, 8.953, 12.177], [4.463, 10.221, 11.585], [2.698, 3.636, 12.193], [3.172, 0.844, 20.904], [1.644, 6.961, 16.042], [10.14, 0.629, 23.116], [8.393, 10.013, 22.83], [9.13, 3.666, 19.471], [6.641, 9.691, 24.641], [8.391, 7.29, 22.638], [8.388, 2.04, 22.63], [8.558, 7.234, 20.47], [6.623, 0.692, 21.017], [8.315, 0.934, 18.924], [4.889, 8.544, 24.219], [8.042, 8.88, 19.368], [10.191, 6.034, 20.943], [1.389, 8.546, 24.222], [1.389, 4.767, 22.832], [1.385, 8.821, 18.944], [4.889, 10.014, 22.827], [8.389, 3.291, 24.216], [3.142, 3.412, 20.823], [8.39, 4.765, 22.83], [3.136, 8.564, 20.69], [4.783, 7.226, 20.448], [3.141, 1.998, 24.586], [3.144, 7.25, 24.594], [10.154, 8.638, 20.729], [6.64, 5.878, 23.121], [5.206, 8.852, 19.311], [10.136, 10.086, 19.301], [3.074, 6.054, 20.989], [4.887, 4.766, 22.831], [6.636, 7.25, 24.589], [6.639, 1.999, 24.584], [1.461, 6.195, 18.918], [3.131, 9.658, 17.199], [4.886, 7.291, 22.634], [4.438, 3.35, 18.682], [4.887, 2.04, 22.63], [10.136, 1.997, 24.589], [1.389, 10.015, 22.829], [3.139, 0.629, 23.115], [1.386, 7.293, 22.64], [10.14, 1.108, 20.923], [8.274, 2.28, 20.489], [8.391, 8.543, 24.22], [1.384, 8.834, 16.748], [3.138, 9.692, 24.642], [1.386, 2.042, 22.632], [4.888, 3.291, 24.216], [10.141, 9.69, 24.645], [10.137, 7.248, 24.598], [1.534, 2.135, 20.496], [10.139, 5.881, 23.124], [10.352, 5.0, 18.651], [1.388, 3.293, 24.218], [6.641, 0.628, 23.114], [3.138, 5.881, 23.123], [4.8, 2.342, 20.374], [10.001, 9.483, 17.37], [4.559, 6.147, 18.855], [1.414, 0.765, 19.009], [3.105, 4.765, 19.115], [1.406, 7.44, 20.506], [6.601, 10.304, 19.313], [6.639, 4.439, 24.644], [6.688, 6.508, 20.917], [6.563, 3.242, 20.493], [1.006, 9.559, 15.005], [1.266, 3.589, 19.159], [10.139, 4.438, 24.646], [3.217, 9.969, 19.221], [3.137, 4.439, 24.646], [8.157, 8.034, 16.979], [4.898, 0.835, 18.872], [1.889, 4.833, 14.445], [0.2, 4.812, 16.632], [4.551, 7.89, 14.926], [10.324, 7.559, 14.176], [3.708, 2.013, 16.221], [6.955, 5.222, 13.476], [8.884, 6.43, 18.617], [10.35, 1.665, 14.816], [5.587, 5.846, 10.359], [6.695, 4.6, 17.697]]}, "structure_after_r2SCAN": {"cell_angstrom": [10.5, 10.5, 30.0], "elements": "O Si O O O O Si O O O Si O O Si O O Si Si Si O O Si O O O Si Si O Si O O O Si O O Si Si O O Si O Si O Si O O O O Si Si O O Si O O Si O O Si O O O O O O O Si O O O Si O O O Hf O O O O O Hf O O Hf O O Hf O O O Hf O O O Hf O O O Hf O Hf O O O O O O O O O O O Hf O O Hf Hf Hf O O Hf O O Hf Hf Hf Hf Hf Hf Hf O O O Hf Hf Hf O O O O O O Hf O Tl O O O Cs Tl Cs Tl O Cs Tl Cs", "tags": "010010001011001101110100101100110100100110001000000100100001011101101111112212221112112212212112212111222112122222112122222121222111111121111212111111111111", "positions_angstrom": [[7.891, 5.193, 6.493], [9.397, 1.801, 10.495], [6.822, 0.282, 8.222], [1.609, 0.13, 8.173], [1.855, 1.596, 10.447], [0.536, 1.276, 6.052], [8.693, 3.921, 7.157], [8.406, 7.182, 8.194], [3.482, 9.001, 11.966], [0.491, 7.145, 8.086], [8.955, 4.649, 10.293], [7.851, 1.746, 10.03], [2.058, 3.404, 5.543], [9.74, 7.282, 9.133], [9.775, 6.103, 10.249], [6.947, 8.826, 10.14], [4.563, 2.6, 8.431], [2.022, 5.259, 15.811], [2.999, 5.04, 12.843], [7.561, 4.842, 11.024], [5.439, 8.671, 7.926], [9.92, 9.399, 11.288], [3.94, 5.146, 5.404], [1.858, 6.798, 5.813], [2.105, 5.003, 9.626], [4.308, 0.776, 6.103], [2.302, 7.97, 11.527], [0.846, 8.729, 11.779], [6.03, 9.64, 9.076], [7.02, 7.79, 6.02], [5.966, 9.893, 12.321], [3.894, 1.157, 12.029], [7.302, 1.797, 8.489], [9.786, 8.768, 9.791], [4.41, 7.724, 5.658], [0.564, 7.515, 6.49], [7.017, 8.697, 11.789], [9.622, 7.086, 5.862], [4.414, 2.258, 5.354], [3.117, 2.341, 11.166], [9.853, 0.538, 11.442], [1.221, 1.483, 8.975], [6.127, 2.892, 8.529], [3.434, 6.524, 6.14], [2.337, 6.533, 12.299], [3.928, 3.719, 7.477], [5.436, 10.142, 5.745], [4.317, 1.161, 7.694], [8.194, 6.815, 6.614], [3.628, 3.622, 5.888], [8.135, 2.38, 7.205], [3.284, 4.677, 16.604], [0.884, 2.815, 6.472], [3.536, 6.479, 7.75], [10.125, 1.458, 9.104], [1.424, 10.497, 6.551], [8.848, 4.271, 8.718], [2.868, 0.084, 5.815], [5.616, 8.594, 6.309], [9.713, 3.324, 11.001], [0.703, 9.109, 6.232], [6.557, 7.303, 12.359], [4.571, 5.22, 12.91], [4.818, 10.242, 9.993], [10.112, 3.799, 6.384], [4.076, 2.746, 9.944], [2.628, 6.317, 9.08], [1.507, 2.741, 7.988], [2.538, 7.697, 9.924], [8.613, 8.961, 12.165], [4.524, 10.207, 11.597], [2.682, 3.598, 12.06], [3.694, 0.734, 20.46], [1.991, 6.899, 15.764], [10.671, 0.517, 22.685], [8.923, 9.9, 22.398], [9.609, 3.56, 19.091], [7.171, 9.578, 24.21], [8.922, 7.177, 22.206], [8.918, 1.927, 22.199], [9.067, 7.171, 20.078], [7.13, 0.581, 20.568], [8.795, 0.886, 18.453], [5.42, 8.431, 23.788], [8.586, 8.855, 19.055], [10.707, 5.921, 20.496], [1.92, 8.433, 23.791], [1.919, 4.654, 22.401], [1.873, 8.769, 18.551], [5.42, 9.902, 22.396], [8.92, 3.178, 23.785], [3.672, 3.308, 20.421], [8.921, 4.652, 22.399], [3.69, 8.473, 20.227], [5.327, 7.132, 20.0], [3.671, 1.886, 24.155], [3.675, 7.137, 24.163], [10.699, 8.528, 20.366], [7.17, 5.766, 22.69], [5.756, 8.742, 18.831], [10.646, 9.98, 18.956], [3.626, 5.962, 20.559], [5.418, 4.653, 22.4], [7.167, 7.138, 24.158], [7.169, 1.886, 24.153], [1.994, 6.129, 18.53], [3.588, 9.594, 16.745], [5.416, 7.178, 22.203], [4.935, 3.251, 18.252], [5.418, 1.927, 22.199], [10.667, 1.885, 24.158], [1.92, 9.902, 22.398], [3.67, 0.517, 22.684], [1.917, 7.18, 22.209], [10.652, 1.001, 20.489], [8.761, 2.162, 20.079], [8.922, 8.43, 23.789], [1.8, 8.802, 16.354], [3.669, 9.579, 24.211], [1.917, 1.93, 22.201], [5.419, 3.178, 23.785], [10.672, 9.577, 24.214], [10.668, 7.135, 24.167], [2.059, 2.034, 20.074], [10.67, 5.768, 22.693], [10.833, 4.953, 18.422], [1.918, 3.18, 23.787], [7.172, 0.515, 22.683], [3.669, 5.768, 22.692], [5.311, 2.233, 19.942], [10.438, 9.452, 17.016], [5.088, 6.054, 18.405], [1.928, 0.708, 18.558], [3.619, 4.676, 18.727], [1.958, 7.369, 20.096], [7.114, 10.232, 18.847], [7.169, 4.326, 24.213], [7.212, 6.415, 20.482], [7.066, 3.142, 20.066], [1.288, 9.446, 14.63], [1.764, 3.528, 18.807], [10.669, 4.325, 24.215], [3.744, 9.886, 18.771], [3.668, 4.326, 24.215], [8.587, 7.988, 16.659], [5.403, 0.738, 18.416], [2.166, 4.796, 14.226], [0.597, 4.72, 16.398], [4.984, 7.387, 15.202], [10.55, 7.418, 13.997], [4.151, 1.965, 15.753], [7.132, 5.146, 13.325], [9.361, 6.384, 18.227], [10.475, 1.55, 15.374], [5.456, 5.882, 10.497], [7.243, 4.455, 17.354]]}, "run_times": ["melt and quench of 2 cells with the learned potential PET-MAD, 64 runs (156 atoms): 1,880 to 4,487 s each on 4 vCPUs (AMD EPYC, Intel Xeon).", "r²SCAN relaxation, 124 runs (156 atoms): 123 to 1,184 s each on 16 vCPUs (AMD EPYC, Intel Xeon).", "HSE06 single point, 4 runs (156 atoms): 455 to 1,571 s each on 16 vCPUs (AMD EPYC, Intel Xeon)."]}